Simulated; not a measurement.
{"formula": "ThCu4Si3", "space_group": "P4/mmm", "property": "optical response and colour of a metal", "method": {"name": "r²SCAN", "program": "dft", "known_error": "In our tests on 21 metals, its reflectance near 633 nm missed the measured one by 4 percentage points in the median, but by 19 to 28 in copper, TiN and AuAl₂, and in an earlier test by 38 in VN."}, "notes": ["The spectrum is that of independent particles, without local fields or spin–orbit coupling. The free electrons' damping isn't calculated, but taken as 0.1 eV. The transitions between bands are smeared by 0.1 eV, and their lifetimes, which would smooth peaks and dips, are left out.", "A reflectance is a flat surface's at normal incidence, and the colour is that of its mirror reflection in daylight. They and ε are means over polarisations. The film is free-standing and has that mean ε, and the sunlight is AM1.5G. The sphere is far smaller than the wavelength, and a value for a range is a mean over photon energy. The dip is the lowest clear local minimum from 390 to 750 nm, and its place is only rough.", "r²SCAN puts the filled d bands of Cu too high, so any transitions from them begin too low, in a true metal by some tenths of an eV.", "The lowest plasmon is taken as the first energy at which ε₁ rises through zero with an ε₂ under 2, or under 5 if that zero is sharp. The strongest peak of energy loss can lie far higher. Over 8 eV ε₁ often grazes zero, so the plasmon can be many eV wide, and another zero could have counted. Its energy hasn't been tested against measurement."], "structure": {"cell": {"a": 4.068, "c": 7.49}, "sites": [["Th", "1a", 0, 0, 0], ["Cu", "4i", 0, 0.5, 0.3284], ["Si", "1b", 0, 0, 0.5], ["Si", "2h", 0.5, 0.5, 0.1592]], "relaxed_in": "r²SCAN", "starting_structure": "a calculated one from the Alexandria database"}, "values": {"unscreened_plasma_energy_of_free_electrons_eV": 5.12, "least_unscreened_plasma_energy_over_polarisations_eV": 3.84, "polarisation_of_plasmon_and_onset": "across c", "lowest_plasmon_eV": 16.2, "interband_onset_eV": null, "reflectance_percent": {"450 nm": 54, "550 nm": 49, "633 nm": 47, "650 nm": 46}, "permittivity_at_633_nm": {"ε1": 6.2, "ε2": 17}, "dip_in_reflectance": {"wavelength_nm": 740, "reflectance_percent": 44}, "interband_ε2": {"0.5 eV": 44, "0.75 eV": 31, "1 eV": 22, "1.25 eV": 15, "1.5 eV": 12, "2 eV": 17, "3 eV": 15, "5 eV": 8.5}, "colour_CIELAB": {"L*": 76, "a*": 0, "b*": -4, "C*": 5}, "sunlight_absorbed_by_an_opaque_piece_percent": 44, "daylight_through_a_10_nm_film_percent": 23, "width_of_hyperbolic_range_eV": 0.0, "absorption_of_a_small_sphere_in_water_um2_per_um3": {"400 to 700 nm": 13, "700 to 1350 nm": 7.8}, "mean_interband_ε2_from_800_to_2500_nm": 23}, "ground_state": {"method": "r²SCAN", "program": "dft", "energy_above_hull_meV_per_atom": 24, "magnetic_order": "none"}, "notes_on_the_results": {"notes": ["The free electrons' plasma energy is 5.12 eV (5.6 across c and 3.8 along c). The plasmon is given for light polarised across c, where the crystal conducts best. That polarisation's ε₁ first rises through zero at 1.57 eV, but with an ε₂ of 12 that is too damped to count as a plasmon. The lowest zero that is sharp, or has little loss, is the plasmon at 16.20 eV.", "Up to 8 eV, the mean ε₂ of the transitions between bands has a local peak of 20 at 2.5 eV. For light polarised across c, the ε₂ of the transitions between bands is already over 1 at 0.3 eV, the lowest energy that is looked at, so no onset is given. A clear window, in which it stays under 1 just above the plasmon, is looked for only where the plasmon lies under 5 eV.", "Between 0.5 and 5 eV, a small sphere of it in water absorbs with its most prominent peak at 1.51 eV, where its cross-section for each volume is 12 μm² per μm³ and ε is −2.0 + 12i for the polarisation that absorbs most. By 5 eV that cross-section has risen further, to 50. The sphere's plasmon needs ε₁ near −3.5 and a small ε₂.", "From 5.32 eV to 5.72 eV, ε₁ is negative for one polarisation and positive for another, and that is the widest of several such stretches. But to count as hyperbolic it has to be larger in size than ε₂ in both, and no such range is 0.05 eV wide. Within that stretch it comes nearest at 5.62 eV, where ε is −0.93 + 9.6i across c and 1.1 + 11i along c."]}, "run_times": {"this_property": ["r²SCAN single point with independent-particle optics (8 atoms, 486 k-points, 101 bands, k·p interpolation between the k-points): 90 s on 4 vCPUs (Intel Xeon)."]}}